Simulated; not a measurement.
{"formula": "Ag3AsS4", "space_group": "Pmn2_1", "property": "point defect", "of": {"defect": "Er on Ag's site", "site": ["Ag", "2a", 0, 0.1495, 0]}, "method": {"name": "HSE06 supercell at one k-point, with the atoms held where r²SCAN left them after a search in PBEsol, and corrected for its size, with the 4f electrons of Er held in the core, as many as Er³⁺ has", "program": "VASP 6.6.1, with our DFT code for the band gap and the permittivities, and pydefect 0.10.1 for the correction", "known_error": "This sort of defect wasn't checked systematically, but donors' levels deeper than 0.1 eV were 0.3 eV from measured ones on average, and anion vacancies' 0.5 eV; any level at which the 4f shell of Er gains or loses an electron is missing, and so is any charge that needs one."}, "notes": ["Charges from +2 to 0 were calculated, in a supercell of 48 atoms whose images lie 9.6 Å apart. There, at one mean-value k-point, away from Γ, VASP relaxed eleven defect structures with PBEsol, and then, with r²SCAN, the best at each charge that the defect held. A relaxation stops, often at its first step in the second functional, once it is predicted to gain under 4 meV more in the first or 8 meV in the second, and that gain is counted. One that runs out of steps may have up to 50 meV left. The size correction (after Kumagai and Oba) uses a static permittivity of 9.7 to 10.3 by axis. Of two sites it is on the one that is lowest at a charge of +2, by 0.04 eV in PBEsol. Its other charges were started only there, and on another site its levels may differ.", "Only the nearest neighbours are listed, so longer bonds may be left out.", "The remaining notes are on the crystal's structure and ground state.", "r²SCAN puts Cu's and Ag's filled d levels too high, so such a compound's gap is typically 0.6 to 1.1 eV too narrow, and can close."], "caution": "Some of these results are doubtful; see the notes after them.", "values": {"host_band_gap_eV": 1.56, "stable_charges": [2, 0], "further_charges_may_be_stable": true, "transition_levels": [{"charges": "+2/0", "above_valence_band_eV": 1.02, "below_conduction_band_eV": 0.55}]}, "structure": {"cell": {"a": 7.817, "b": 6.987, "c": 6.615}, "sites": [["Ag", "2a", 0, 0.1495, 0], ["Ag", "4b", 0.2327, 0.3096, 0.46], ["As", "2a", 0, 0.8143, 0.4792], ["S", "2a", 0, 0.1029, 0.6101], ["S", "2a", 0, 0.8132, 0.1485], ["S", "4b", 0.2294, 0.6592, 0.5839]], "relaxed_in": "r²SCAN", "starting_structure": "a measured one from the Crystallography Open Database"}, "ground_state": {"method": "r²SCAN", "program": "our DFT code", "energy_above_hull_meV_per_atom": 0, "magnetic_order": "none"}, "notes_on_the_results": {"notes": ["VASP then ran HSE06 on three of the defect's structures and on the perfect cell, with the atoms held. Those are the states that were stable in r²SCAN or might become so, and the hybrid hasn't tested any other charge. The valence-band top is the perfect cell's highest level, moved by r²SCAN's step from its k-point to the true top, and the gap of 1.6 eV is HSE06's by our DFT code.", "As the Fermi level rises through the gap, the defect's charge goes from +2 to 0. (+2/0) lies 1.02 eV above the valence-band top and 0.55 eV below the conduction-band bottom. It takes more than one electron at once (negative U), and there the charge +1 lies 0.19 eV higher. No negative state was found to be stable in the gap.", "Counting from the valence-band top, the study from r²SCAN's energies, in the same gap, has (+2/0) at 0.95 eV.", "At a charge of +2, it has 5 S at 2.66 to 2.85 Å, where Ag had 4 S at 2.55 to 2.60 Å, and lies 0.4 Å off the site, and one S atom has moved 0.9 Å towards the defect's site. At a charge of 0, it has 4 S at 2.50 to 2.72 Å, where Ag had 4 S at 2.55 to 2.60 Å, and lies 0.9 Å off the site, and one S atom has moved 1.0 Å off its site.", "The 4f electrons of Er are held in the core, so any band edge, level or trapping that they would bring is left out. No run was made at a negative charge, since the search stops where PBEsol shows no level of the defect's own for more electrons, so such a state isn't ruled out."]}, "run_times": {"this_property": ["Our DFT code, r²SCAN single point (16 atoms, 36 k-points): 10 s on 4 vCPUs (AMD EPYC).", "Our DFT code, HSE06 single point with band energies (16 atoms, 54 k-points, bands at 2 k-points): 3.8 min on 16 vCPUs (AMD EPYC).", "Our DFT code, r²SCAN single point with band energies (16 atoms, 54 k-points, bands at 4 k-points): 17 s on 4 vCPUs (AMD EPYC).", "Our DFT code, r²SCAN DFPT Γ-point phonons, permittivity and Born charges with their ground state (16 atoms, 72 k-points, 294-point k-mesh for the density and further k-points of its own for the field's response): 5.4 min on 16 vCPUs (AMD EPYC).", "pydefect, finite-size charge corrections, 18 runs: 1 to 3 s each on 4 vCPUs (AMD EPYC), summing to 38 s.", "Its runs, timed or not, include those on the perfect crystal, and the semilocal search for the defect's structures."]}}